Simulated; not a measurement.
{"formula": "SrTiO3", "space_group": "Imma", "property": "doping limits", "method": {"name": "r²SCAN supercells of the charged native defects, at one k-point, corrected for their size, and set against HSE06's band edges", "program": "VASP 6.6.1, with our DFT code for the band edges and the permittivity, and pydefect 0.10.1 for the correction", "known_error": "Where two crystals' limits differed by 0.75 eV or more, the one with the lower value had reached the higher measured carrier density in 26 of 26 p-type pairs, mostly against three oxides, and 36 of 47 n-type ones, and in wide gaps the limits can be too hopeful by 0.7 eV or more."}, "notes": ["A limit is the Fermi level at which the first of these native defects costs nothing, and says nothing of whether a dopant dissolves or is shallow.", "Aligned by the mean electrostatic potential, HSE06's valence-band top lies 0.70 eV below r²SCAN's, and its conduction-band bottom 0.40 eV above r²SCAN's, whose gap is 2.28 eV with the supercell's settings. HSE06 can make a gap this wide too narrow, and both limits too hopeful. In our tests the limits were up to 0.7 eV too hopeful in main-group oxides and nitrides, and the gaps fell shortest in salts, while those of titanates and a tantalate were about right. The chemical potentials are bounded by the crystal's competing phases, calculated in our DFT code with r²SCAN at 0 K, and by O₂ at 1000 K and 1 bar, with free energies from CODATA and the NIST-JANAF tables. Any lower form of its own formula is ignored.", "The remaining notes are on the crystal's structure and ground state.", "The gap in r²SCAN is typically 20 to 30% too narrow, by our tests."], "caution": "Some of these results are doubtful; see the notes after them.", "values": {"host_band_gap_eV": 3.38, "p_type_limit_above_valence_band_eV": 1.08, "n_type_limit_below_conduction_band_eV": -1.18, "growth_for_these_limits": "the best for each doping"}, "structure": {"cell": {"a": 5.522, "b": 7.805, "c": 5.53}, "sites": [["Sr", "4e", 0, 0.25, 0.5003], ["Ti", "4a", 0, 0, 0], ["O", "4e", 0, 0.25, 0.0228], ["O", "8g", 0.25, 0.5115, 0.25]], "relaxed_in": "r²SCAN", "starting_structure": "a calculated one from the Open Quantum Materials Database"}, "ground_state": {"method": "r²SCAN", "program": "our DFT code", "energy_above_hull_meV_per_atom": 0, "magnetic_order": "none"}, "notes_on_the_results": {"notes": ["By its imaginary polar vibration the perfect crystal would distort at 0 K, and these numbers are for the undistorted form.", "The limits are from vacancies of Sr, Ti and O; interstitial Sr, Ti and O; the antisites O on Sr, O on Ti, Sr on O, Ti on O, Ti on Sr and Sr on Ti. Net charges are in brackets, with any spin. With its electrons paired, each is taken at its usual charges, or, if it has none, at growing charges of both signs, up to one that is too great for it, and beyond 4 only as far as its ions' full charges lead. Unpaired electrons are tried where one of those states has a level for them. A listed state needn't be the defect's stable one anywhere in the gap, and at a high charge may include carriers that the host traps beside it. The supercell has 60 atoms, and its images lie 9.6 Å apart. There, at one mean-value k-point, away from Γ, VASP relaxed 61 defect structures with PBEsol, and then, with r²SCAN, each defect's best at each charge that it held. A relaxation stops, often at its first step in the second functional, once it is predicted to gain under 4 meV more in the first or 8 meV in the second, and that gain is counted. One that runs out of steps may have up to 50 meV left. The size correction (after Kumagai and Oba) uses a static permittivity taken as over 200. In our DFT code's perturbation theory with r²SCAN a polar vibration is imaginary, at 91i cm⁻¹, so the crystal has no static permittivity of its own, and that vibration is taken as real and very soft.", "p-type limit: 1.08 eV, counted from the valence-band top into the gap. With the Fermi level there, the O vacancy (2+) costs nothing. This is in the growth that favours p-type doping most, with chemical potentials, counted from the elements at 0 K, of −5.11 eV for Sr, −8.86 eV for Ti and −1.10 eV for O, in equilibrium with O₂ gas at 1000 K and 1 bar and solid Sr₄Ti₃O₁₀ from the Materials Project.", "In that growth, with the Fermi level at the valence-band top, the formation energies, in the order in which the donors would pin it, are −2.15 eV for the O vacancy (2+), −2.22 eV for Ti on O (6+), 0.23 eV for interstitial Ti (4+), 1.12 eV for Sr on O (4+), 0.80 eV for Ti on Sr (2+), 2.80 eV for Ti on O (5+, spin 1/2), 3.64 eV for interstitial Sr (3+, spin 1/2), 5.87 eV for Ti on O (4+), 4.36 eV for interstitial Sr (2+), 7.84 eV for Ti on O (3+, spin 1/2), 3.59 eV for Ti on Sr (+, spin 1/2) and 11.11 eV for Ti on O (2+). For a lower form of Ti on O (4+) there is only a rough estimate from PBEsol, by which it would pin the Fermi level later. Around the O vacancy (2+), its 2 nearest Ti (at first 1.96 Å away) move about 0.15 Å outwards.", "n-type limit: −1.18 eV, counted from the conduction-band bottom into the gap, and so inside the band. Only with the Fermi level there would the Ti vacancy (4−) cost nothing. This is in the growth that favours n-type doping most, with chemical potentials, counted from the elements at 0 K, of −0.82 eV for Sr, −0.27 eV for Ti and −5.39 eV for O, in equilibrium with solid Sr₄Ti₃O₁₀ from the Materials Project and solid Ti₂O from the Materials Project.", "In that growth, with the Fermi level at the conduction-band bottom, the formation energies, in the order in which the acceptors would pin it, are 4.70 eV for the Ti vacancy (4−), 3.19 eV for the Sr vacancy (2−), 7.50 eV for O on Sr (4−), 4.52 eV for Sr on Ti (2−), 4.60 eV for interstitial O (2−), 11.47 eV for O on Ti (4−), 9.15 eV for O on Sr (3−, spin 1/2), 13.79 eV for O on Ti (3−, spin 1/2), 10.05 eV for O on Sr (2−), 6.17 eV for interstitial O (−, spin 1/2), 15.77 eV for O on Ti (2−) and 17.73 eV for O on Ti (−, spin 1/2). For O on Ti (6−) there is only a rough estimate from PBEsol, by which it would pin the Fermi level later. Around the Ti vacancy (4−), its 6 nearest O (at first 1.96 Å away) move about 0.15 Å outwards.", "O on Sr (2+), O on Sr (+), O on Ti (2+) and O on Ti (+) are left out, since each doesn't hold that charge here, and takes electrons from the valence band or from distant atoms. Sr on O (2+), Sr on O (2−), Sr on O (−), Ti on O (2−) and Ti on O (−) are left out, since each doesn't hold that charge here, and gives electrons to the conduction band or to distant atoms. Whether a defect holds a charge was tested only in PBEsol or r²SCAN, so a state that is left out might be held with the Fermi level between r²SCAN's band edge and HSE06's. The n-type limit lies beyond r²SCAN's own band edge, so such a state could pin the Fermi level sooner. Far inside a band, a charge state that wasn't calculated can form first. So may one that the defect doesn't hold at the band's edge. Such a limit can therefore be too hopeful, by up to about 1 eV.", "The remaining notes are on the crystal's structure and ground state.", "The crystal's relaxation began in space group Pnma with 20 atoms in the primitive cell, and ended within 0.03 Å of the higher symmetry of space group Imma."]}, "run_times": {"this_property": ["Our DFT code, r²SCAN single point, 2 runs (10 atoms): 5 s (4×4×4 k-mesh) and 11 s (300 k-points) on 4 vCPUs (Intel Xeon).", "Our DFT code, HSE06 single point with band energies (10 atoms, 4×4×4 k-mesh, bands at 4 k-points): 26 s on 16 vCPUs (Intel Xeon).", "Our DFT code, r²SCAN single point with band energies (10 atoms, 6×6×6 k-mesh, bands at 4 k-points): 8 s on 4 vCPUs (Intel Xeon).", "Our DFT code, r²SCAN DFPT Γ-point phonons, permittivity and Born charges with their ground state (10 atoms, 5×5×5 k-mesh, further k-points of its own for the field's response): 18 s on 16 vCPUs (AMD EPYC).", "pydefect, finite-size charge corrections, 85 runs: 1 to 3 s each on 4 vCPUs, summing to 3.2 min.", "Its runs, timed or not, include those on the perfect crystal, and any on an element, but not those behind its hull of competing phases."]}}